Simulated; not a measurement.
{"formula": "LuRuGa2", "space_group": "P2_1/m", "property": "optical response and colour of a metal", "method": {"name": "r²SCAN", "program": "dft", "known_error": "In our tests on 21 metals, its reflectance near 633 nm missed the measured one by 4 percentage points in the median, but by 19 to 28 in copper, TiN and AuAl₂, and in an earlier test by 38 in VN."}, "notes": ["The spectrum is that of independent particles, without local fields or spin–orbit coupling. The free electrons' damping isn't calculated, but taken as 0.1 eV. The transitions between bands are smeared by 0.1 eV, and their lifetimes, which would smooth peaks and dips, are left out.", "A reflectance is a flat surface's at normal incidence, and the colour is that of its mirror reflection in daylight. They and ε are means over polarisations. The film is free-standing and has that mean ε, and the sunlight is AM1.5G. The sphere is far smaller than the wavelength, and a value for a range is a mean over photon energy.", "The lowest plasmon is taken as the first energy at which ε₁ rises through zero with an ε₂ under 2, or under 5 if that zero is sharp. The strongest peak of energy loss can lie far higher. Over 8 eV ε₁ often grazes zero, so the plasmon can be many eV wide, and another zero could have counted. Its energy hasn't been tested against measurement."], "values": {"unscreened_plasma_energy_of_free_electrons_eV": 3.56, "least_unscreened_plasma_energy_over_polarisations_eV": 3.2, "polarisation_of_plasmon_and_onset": "in the direction in which the crystal conducts best", "lowest_plasmon_eV": 16.65, "interband_onset_eV": null, "reflectance_percent": {"450 nm": 47, "550 nm": 53, "633 nm": 53, "650 nm": 53}, "permittivity_at_633_nm": {"ε1": 2.2, "ε2": 20}, "interband_ε2": {"0.5 eV": 40, "0.75 eV": 36, "1 eV": 33, "1.25 eV": 26, "1.5 eV": 24, "2 eV": 20, "3 eV": 13, "5 eV": 9.5}, "colour_CIELAB": {"L*": 77, "a*": -1, "b*": 5, "C*": 5}, "sunlight_absorbed_by_an_opaque_piece_percent": 46, "daylight_through_a_10_nm_film_percent": 25, "width_of_hyperbolic_range_eV": 0.0, "absorption_of_a_small_sphere_in_water_um2_per_um3": {"400 to 700 nm": 16, "700 to 1350 nm": 4.9}, "mean_interband_ε2_from_800_to_2500_nm": 31}, "structure": {"cell": {"a": 4.398, "b": 6.254, "c": 5.289, "beta": 108}, "sites": [["Lu", "2e", 0.0566, 0.25, 0.1511], ["Ru", "2e", 0.8652, 0.25, 0.6007], ["Ga", "4f", 0.4077, 0.0499, 0.7257]], "relaxed_in": "r²SCAN", "starting_structure": "a calculated one from the Open Quantum Materials Database"}, "ground_state": {"method": "r²SCAN", "program": "dft", "energy_above_hull_meV_per_atom": 19, "magnetic_order": "none"}, "notes_on_the_results": {"notes": ["The free electrons' plasma energy is 3.56 eV (4.2 at 14° from a, 3.2 along b and 3.2 at 32° from c). The plasmon is given for light polarised in the direction in which the crystal conducts best. That polarisation's ε₁ first rises through zero at 0.79 eV, but with an ε₂ of 41 that is too damped to count as a plasmon. The lowest zero that is sharp, or has little loss, is the plasmon at 16.65 eV.", "For light polarised in the direction in which the crystal conducts best, the ε₂ of the transitions between bands is already over 1 at 0.3 eV, the lowest energy that is looked at, so no onset is given. A clear window, in which it stays under 1 just above the plasmon, is looked for only where the plasmon lies under 5 eV.", "At 633 nm, by axis, ε is −4.9 + 20i at 9° from a, 2.6 + 19i along b and 8.7 + 20i nearly perpendicular to the ab plane. Depending on the polarisation, the reflectance runs from 49 to 58%, a contrast of 9 points.", "The absorption of a small sphere of it in water has no strong, clear peak between 0.5 and 5 eV, but rises to 51 μm² per μm³ by 5 eV. The sphere's plasmon needs ε₁ near −3.5 and a small ε₂.", "From 3.80 eV to 6.23 eV, ε₁ is negative for one polarisation and positive for another, and that is the widest of several such stretches. But to count as hyperbolic it has to be larger in size than ε₂ in both, and no such range is 0.05 eV wide. Within that stretch it comes nearest at 4.50 eV, where ε is −3.1 + 12i nearly perpendicular to the ab plane and 3.0 + 12i at 5° from a."]}, "run_times": {"this_property": ["r²SCAN single point with independent-particle optics (8 atoms, 450 k-points, 130 bands, k·p interpolation between the k-points): 4.4 min on 4 vCPUs (Intel Xeon)."]}}